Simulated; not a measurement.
{"formula": "AgIn2PSe2", "space_group": "I-4m2", "property": "point defect", "of": {"defect": "Ag on In's site"}, "method": {"name": "HSE06 supercell at one k-point, with the atoms held where r²SCAN+rVV10 left them after a search in PBEsol, and corrected for its size", "program": "VASP 6.6.1, with our DFT code for the band gap and the permittivities, and pydefect 0.10.1 for the correction", "known_error": "This sort of defect wasn't checked systematically, but donors' levels deeper than 0.1 eV were 0.3 eV from measured ones on average, and anion vacancies' 0.5 eV."}, "notes": ["Each charge's spin was chosen at a k-point that splits degenerate levels, and in PBEsol unless another came close there, so a higher one may be the true one. Only the nearest neighbours are listed, so longer bonds may be left out.", "The remaining notes are on the crystal's structure and ground state.", "r²SCAN+rVV10 puts Cu's and Ag's filled d levels too high, so such a compound's gap is typically 0.6 to 1.1 eV too narrow, and can close."], "caution": "Some of these results are doubtful; see the notes after them.", "structure": {"cell": {"a": 4.18, "c": 18.456}, "sites": [["Ag", "2a", 0, 0, 0], ["In", "4e", 0, 0, 0.3289], ["P", "2c", 0, 0.5, 0.25], ["Se", "4f", 0, 0.5, 0.5865]], "relaxed_in": "r²SCAN+rVV10", "starting_structure": "a calculated one, made by putting other elements into a structure from the Materials Project or the Crystallography Open Database and relaxing it with the learned potential PET-OMat"}, "values": {"host_band_gap_eV": 0.86, "stable_charges": [0, -1, -2], "transition_levels": [{"charges": "0/-1", "above_valence_band_eV": null, "below_conduction_band_eV": null}, {"charges": "-1/-2", "above_valence_band_eV": 0.69, "below_conduction_band_eV": 0.16}]}, "ground_state": {"method": "r²SCAN+rVV10", "program": "our DFT code", "energy_above_hull_meV_per_atom": 16, "magnetic_order": "none"}, "notes_on_the_results": {"notes": ["Charges from +2 to −4 were calculated, in a supercell of 54 atoms whose images lie 12.5 Å apart. There, at one mean-value k-point, away from Γ, VASP relaxed 21 defect structures with PBEsol, and then, with r²SCAN+rVV10, the best at each charge that the defect held. A relaxation stops, often at its first step in the second functional, once it is predicted to gain under 4 meV more in the first or 8 meV in the second, and that gain is counted. One that runs out of steps may have up to 50 meV left. The size correction (after Kumagai and Oba) uses a static permittivity of 10.1 to 11.3 by axis, from our DFT code's perturbation theory with r²SCAN. That functional gives this crystal a direct gap of only 0.37 eV, so the permittivity is a rough one, from a coarse k-mesh that avoids the points of high symmetry.", "VASP then ran HSE06 on three of the defect's structures and on the perfect cell, with the atoms held. Those are the states that were stable in r²SCAN or might become so, with any other spin that lay lowest in PBEsol but that neither of the two could hold, and the hybrid hasn't tested any other charge. The valence-band top is the perfect cell's highest level, moved by r²SCAN's step from its k-point to the true top, and the gap of 0.9 eV is HSE06's by our DFT code.", "A carrier is widely spread in the hybrid. In so small a cell its exchange with itself and the size correction then make its level too deep, so that isn't settled. In our tests such acceptors came out 0.15 to 0.35 eV deeper than measured.", "As the Fermi level rises through the gap, the defect's charge goes from 0 to −1, then −2. (0/−1) isn't settled, and came out 0.17 eV above the valence-band top and 0.69 eV below the conduction-band bottom. (−1/−2) lies 0.69 eV above the valence-band top and 0.16 eV below the conduction-band bottom. No positive state was found to be stable in the gap.", "Counting from the valence-band top, the study from r²SCAN+rVV10's energies, in the same gap, has (0/−1) at 0.02 eV; (−1/−2) at 0.84 eV. Not all of that study's levels are settled.", "At a charge of −2, it has 2 P at 2.43 Å and 2 Se at 2.62 to 2.65 Å, where In had 2 P at 2.55 Å and 2 Se at 2.61 Å. At a charge of −1, with one unpaired electron and 52% of the atoms' spin on two Se, one P and one Ag, it has 2 P at 2.43 Å and 2 Se at 2.61 to 2.64 Å, where In had 2 P at 2.55 Å and 2 Se at 2.61 Å. At a charge of 0, with two unpaired electrons and 45% of the atoms' spin on two Se, one Ag and two P, it has 2 P at 2.44 Å and 2 Se at 2.60 to 2.63 Å, where In had 2 P at 2.55 Å and 2 Se at 2.61 Å.", "At a charge of 0 a carrier has a wide orbital, which in so small a cell gains up to 0.09 eV too much by exchange with itself, so it may be bound that much less.", "Where Ag has a partly filled d or f shell, its levels are less sure, since its structures and spins come from semilocal functionals, and a hybrid too can misplace such a shell. That near the conduction-band bottom, and at so high a charge, (−1/−2) may not lie in the gap at all, given the error of the correction for the cell's size."]}, "run_times": {"this_property": ["Our DFT code, r²SCAN single point, 2 runs (6 atoms): 8 s (64 k-points) and 12 s (243 k-points) on 4 vCPUs (AMD EPYC).", "Our DFT code, r²SCAN single point with band energies, 4 runs (6 atoms): from 8 s (147 k-points, bands at 4 k-points) to 20 s (144 k-points, bands at 92 k-points) on 4 vCPUs (AMD EPYC), summing to 49 s.", "Our DFT code, HSE06 single point, 2 runs (6 atoms, 147 k-points): 35 to 42 s each on 16 vCPUs (AMD EPYC).", "Our DFT code, r²SCAN DFPT permittivity and Born charges with their ground state (6 atoms, 64 k-points): 3.1 min on 4 vCPUs (AMD EPYC).", "Our DFT code, r²SCAN DFPT Γ-point phonons with their ground state (6 atoms, 64 k-points): 12 min on 4 vCPUs (AMD EPYC).", "pydefect, finite-size charge corrections, 26 runs: 2 to 5 s each on 4 vCPUs, summing to 64 s.", "Its runs, timed or not, include those on the perfect crystal, and the semilocal search for the defect's structures."]}}